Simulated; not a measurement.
{"title": "Co-reactant's ligand exchange, on hydroxylated α-Al₂O₃(0001), with 15.3 bridging OH per nm²: first Al(acac)₃ binds at O–H and loses acac as Hacac; and in this step H₂O replaces the grafted group's acac with OH, releasing Hacac", "sort": "co-reactant's ligand exchange", "process": "Steps of this sort occur in a co-reactant's half-cycle of atomic layer deposition. These molecules and this surface are one of many combinations that were calculated for comparison, and need not be a working process.", "equation": "O–Al(acac)₂* + H₂O → O–Al(OH)(acac)* + Hacac", "notation": "A star marks what is bound to the surface. The atoms before a grafted atom count the surface's hydrogens that its ligands have taken, and it may be bonded to more. acac is acetylacetonato.", "surface": "hydroxylated α-Al₂O₃(0001), with 15.3 bridging OH per nm², carrying the product of O–H* + Al(acac)₃ → O–Al(acac)₂* + Hacac. As first prepared, its Al atom was bonded to one O and two OH of the face's own", "molecules": ["Al(acac)₃, tris(acetylacetonato)aluminium", "H₂O, water", "Hacac, acetylacetone (enol)"], "series": [{"series": "on several surfaces: first Al(acac)₃ binds at X–H and loses acac as Hacac; and in this step H₂O replaces the grafted group's acac with OH, releasing Hacac", "what_changes": "the surface", "here": "hydroxylated α-Al₂O₃(0001), with 15.3 bridging OH per nm²"}, {"series": "on hydroxylated α-Al₂O₃(0001), with 15.3 bridging OH per nm²: first AlL₃ binds at O–H and loses L as HL; and in this step H₂O replaces the grafted group's L with OH, releasing HL", "what_changes": "the ligand L", "here": "acac"}], "method": {"slab": "The slab was cut from the bulk crystal, with 4 Al–O₃–Al layers, of which the lowest is held. Each outer Al was replaced by three H. Its back is bare and relaxed. The cell has r²SCAN+rVV10's own lattice constants. For this record DFT relaxed all but the 35 held atoms of the slab's 182 (Al₅₀C₁₀H₃₄O₈₈), in a periodic cell of 12.58 by 12.58 Å at 120° (1.37 nm²) that is 27.5 Å high. Any DFT that went into making the slab beforehand, as for its lattice constants, was done in our DFT code, another plane-wave PAW code.", "dft": "Plane-wave PAW DFT in VASP 6.6.1, with a cutoff of 500 eV, the Γ point alone, Gaussian smearing of 0.01 eV and a dipole correction. Each gas is one molecule in a box, at the same cutoff. The PAW datasets are VASP's Al, C_GW_new, H_GW and O_GW_new, whose projectors are applied in real space on slabs. Structures were converged on r²SCAN+rVV10's own forces, to 0.03 eV/Å unless a doubt says otherwise, by our optimiser, in which a learned potential only chooses the next point, or for some of this step's minima by a preconditioned L-BFGS on DFT's forces alone. Each energy is then a single point from a fresh start, with its total moment held at a whole number. Where a closed shell on a slab had orbitals that polarise easily, or a narrow gap, a start with opposed moments was tried too, and a triplet if that won, if the gap was narrow or, in r²SCAN+rVV10, if one atom had filled and empty levels close together. A molecule with a small gap was tried at other total moments. Other methods began from r²SCAN+rVV10's moments, and on a slab kept an open shell's total. The lowest state is given, and that search can miss a lower one. The values in HSE06-D3(BJ), rev-vdW-DF2 and RPBE are such single points on r²SCAN+rVV10's structures, and not those methods' own minima or saddles. RPBE has no dispersion term, so can put a state that dispersion binds, as it does a large adsorbed molecule, far too high. Short launches in RPBE start each run, seed its spins, and print the charges of r²SCAN+rVV10's orbitals, which they then hold still. Their energies and forces, of which VASP can warn, aren't used.", "search": "Paths were searched with the potential PET-MAD (PET-MAD-S 1.6, learned from r²SCAN without spin), with D3(BJ) added. From 16 choices of reacting atoms it relaxed 224 poses with the bonds half made, tried to climb from 38 of them to saddles, and drove the bonds from 20 other starts, and found 12 paths, repeats included. The choices were of these sorts: at the grafted Al, with the molecule's hydrogen going straight to the acac; at the grafted Al, with the molecule's proton passed on by an OH bonded to two Al; at the grafted Al, with the molecule's proton passed on by an OH bonded to three Al. A second learned potential made 190 further searches for saddles and relaxed 200 poses of the adsorbed gas. The path that is given began as the second potential's proposal. 5 of the lowest paths were then tried in DFT. Each saddle has a negative curvature in DFT, and was followed down on both sides. A lower path, or another reaction altogether, may exist. Any barrier between the gas and the path's start wasn't searched for in DFT.", "zero_point_terms": "They are harmonic, from the vibrations of 15 atoms at and around the reacting bonds, with all the others held. Each is for r²SCAN+rVV10's own states, and needn't suit a method whose value is between others. None is given for a value whose free molecule isn't wholly among those atoms. DFT's are from central differences of 0.03 Å, which soften the turning of an X–H, so that a free H₂'s or HF's reads up to about 200i cm⁻¹. "}, "known_errors": ["This sort of step missed our check against measurements. Against 4 measured apparent activation energies, of silanes with silica's OH and of water with Al–CH₃, with zero-point terms added, r²SCAN+rVV10 was off by 0.27 eV on average (31% of their mean size), and too low in 2. On the same structures the error was 0.26 eV (30%) in HSE06-D3(BJ), 0.28 eV (33%) in rev-vdW-DF2, 0.48 eV (56%) in RPBE. Of 5 differences over 0.3 eV between those cases, r²SCAN+rVV10 had the right sign in 3, and was off by 0.45 eV (55%) on average. One reference was measured in supercritical CO₂, and one is our slope through two measured rates. No barrier of a metal precursor, or on a nitride, was checked. As a rough test of energies, one molecule's ligand exchanges in r²SCAN+rVV10 released this share of a whole cycle's measured heat, which includes the film's condensation: 72% for Al₂O₃. These checks, and any counts of repeated searches, are from calculations in our DFT code, another code. On our DFT code's structures for 81 cases, VASP's barriers and energies differed from that code's by a mean 0.016 eV in r²SCAN+rVV10 (1.4% of their mean size), by 0.009 eV or less in HSE06-D3(BJ) and RPBE (under 1%), and by 0.031 eV in rev-vdW-DF2 (3%). In the 38 quickest of 64 cases that were repeated whole, r²SCAN+rVV10's values differed by a median 0.013 eV (1%). But three of those searches ended with another path or site, and had values up to fourfold, or 1.5 eV, apart.", "In 97 random steps of this kind, searched with one potential, a second search with twice the tries found a path more than 0.1 eV lower, or one with no barrier, in 16, where barriers averaged 0.9 eV. Three slower ones hadn't ended, and neither search can find a mechanism that wasn't among its routes.", "In our DFT code, a finer k-mesh moved barriers and reaction energies by under 0.01 eV on average (under 1%), and by 0.17 eV at most.", "Energies are electronic ones, extrapolated to no smearing, with no zero-point, thermal or entropy terms and no spin–orbit coupling. They hold for this slab and coverage, and the slab's size wasn't varied for this case."], "doubts": ["Some of these results are doubtful; see the notes after them."], "reacting_bonds": {"site_and_mechanism": "at the grafted Al, with the molecule's hydrogen going straight to the acac", "bonds_to_form": ["H184–O157", "Al154–O183"], "bonds_to_break": ["O183–H184"], "bonds_free_to_break_or_stay": ["Al154–O157", "Al154–O161"]}, "outcome": "Two saddles were found on the path. The path's largest rise is from the adsorbed complex to the products apart.", "values": [{"quantity": "barrier", "definition": "The energy of saddle 1 less that of the adsorbed complex. It's the path's largest rise from a minimum to a later saddle. The path itself starts 0.71 eV above the latter, and no barrier between those two was calculated.", "eV": null}, {"quantity": "saddle's energy from the gas", "definition": "The energy of saddle 1 less that of the reactants apart. It's negative where the saddle lies below the gas's level.", "eV": null}, {"quantity": "reverse barrier", "definition": "The energy of saddle 1 less that of intermediate 2. It's the largest such rise on the way back from the path's end.", "eV": null}, {"quantity": "largest rise", "definition": "Each method's own largest rise from one state to a later one, between the reactants and the products, among the states that it calculated. In r²SCAN+rVV10 it's from the adsorbed complex to the products apart.", "eV": {"r²SCAN+rVV10": 2.06, "HSE06-D3(BJ)": 2.0, "rev-vdW-DF2": 1.84, "RPBE": 1.39}, "agreement": "The slab's 3 methods with dispersion span 0.22 eV, or 11% of r²SCAN+rVV10's value."}, {"quantity": "adsorption energy", "definition": "The energy of the adsorbed complex less that of the reactants apart. It's negative where the gas binds, before it reacts. Only places near the reacting sites were searched.", "eV": {"r²SCAN+rVV10": -0.9, "HSE06-D3(BJ)": -0.84, "rev-vdW-DF2": -0.84, "RPBE": -0.41}, "agreement": "The slab's 3 methods with dispersion agree on the sign, and span 0.06 eV, or 7% of r²SCAN+rVV10's value. RPBE, without dispersion, has the same sign as r²SCAN+rVV10.", "zero_point_term_to_add_eV": {"r²SCAN+rVV10": 0.12}}, {"quantity": "reaction energy", "definition": "The energy of the products apart less that of the reactants apart. It's negative where the step releases energy. The surface after was relaxed from this path's end, and may not be in its lowest form.", "eV": {"r²SCAN+rVV10": 1.16, "HSE06-D3(BJ)": 1.15, "rev-vdW-DF2": 0.99, "RPBE": -0.08}, "agreement": "The slab's 3 methods with dispersion agree on the sign, and span 0.17 eV, or 15% of r²SCAN+rVV10's value. RPBE, without dispersion, has the opposite sign to r²SCAN+rVV10."}, {"quantity": "reaction energy to the lowest product found", "definition": "The same equation's energy, to the lowest product of a separate search over sites and conformers, which a learned potential proposed and DFT relaxed. No path to that product was calculated. This case's series take this value. Its route or site, before it relaxed: at the grafted Al, with the molecule's hydrogen going straight to the acac. In it Al154 is bonded to O183, O114, O171, O175, O128 and O121; O183 is bonded to H185 and Al154.", "eV": {"r²SCAN+rVV10": 0.38, "HSE06-D3(BJ)": 0.46, "rev-vdW-DF2": 0.31, "RPBE": -0.49}, "agreement": "The slab's 3 methods with dispersion agree on the sign, and span 0.15 eV, or 39% of r²SCAN+rVV10's value. RPBE, without dispersion, has the opposite sign to r²SCAN+rVV10."}, {"quantity": "reaction energy before anything leaves", "definition": "The energy of the path's end less that of the reactants apart.", "eV": {"r²SCAN+rVV10": 0.19, "HSE06-D3(BJ)": 0.29, "rev-vdW-DF2": 0.2, "RPBE": 0.71}, "agreement": "The slab's 3 methods with dispersion agree on the sign, and span 0.10 eV, or 53% of r²SCAN+rVV10's value. RPBE, without dispersion, has the same sign as r²SCAN+rVV10.", "zero_point_term_to_add_eV": {"r²SCAN+rVV10": 0.1}}, {"quantity": "desorption energy of what leaves", "definition": "The energy of the products apart less that of the path's end. It includes the surface's relaxation afterwards, and no barrier to it was searched for.", "eV": {"r²SCAN+rVV10": 0.97, "HSE06-D3(BJ)": 0.86, "rev-vdW-DF2": 0.79, "RPBE": -0.79}, "agreement": "The slab's 3 methods with dispersion agree on the sign, and span 0.18 eV, or 19% of r²SCAN+rVV10's value. RPBE, without dispersion, has the opposite sign to r²SCAN+rVV10."}], "notes": ["The search met a form of the surface 0.12 eV below the one that it began from, and energies count from the lower. A state that doesn't share that form may be too high by about as much.", "Where two minima follow each other on the path, the saddle between them wasn't located. They can differ in conformation or in bonding.", "The first search's path had its top at +0.42 eV from the reactants apart in r²SCAN+rVV10, and a saddle at which none of the step's bonds was clearly changing. So the search was repeated from another seed. That gave a path whose saddles and end reach +0.42 eV, and whose last energy, with any further reactions, is +1.16 eV. It was less sound or not clearly better, so this record gives the first. The first's last energy is +1.16 eV.", "No rate is given, since the barrier or the vibrations that were calculated don't support one.", "HSE06-D3(BJ)'s exact exchange is on VASP's coarser grid (PRECFOCK = Fast). "], "states": {"about": "All of these are r²SCAN+rVV10's, unless a key names another method. An atom's number is its place in the cell, and a bonded neighbour is any atom within about 1.3 times the sum of the covalent radii, which at a saddle can be a mere contact. Energies count from the surface before the step, with any arriving gas far away. An imaginary wavenumber is from DFT's curvature along a direction that the optimiser's model gave, so its size is roughly a lower limit. Stiff vibrations are the harmonic ones above 1300 cm⁻¹, of the atoms around the reacting bonds alone. A slab's gap and edges are those of the whole thin slab at its k-points, surface states and underside included, so they aren't the material's own. Where a molecule has no bound empty level, its LUMO is a state of its box. The dipole is the whole cell's, and is positive where its positive end is on top. Bader's charges are from VASP's smooth valence density, in basins that critic2 found, and in tests lay up to 0.23 e from those of our DFT code (about 6% of Si's, and 10% of H's). Bader's charges are left out where their basins were doubtful, and on a slab with covalent bonds between like atoms, where their signs can mislead. Hirshfeld's are on another scale, and are usually several times smaller. ", "in_order": [{"state": "the surface before the step", "is": "a minimum", "lengths_Å": {"Al154–O157": 4.38, "Al154–O161": 1.83}, "stiff_vibrations_per_cm": [1470, 1624, 3399, 3532], "bonded_neighbours_Å": {"Al154": "O114 1.81, O161 1.83, O171 1.87, O175 1.92, O128 1.96, O121 2.02", "O157": "C156 1.24", "O161": "C159 1.28, Al154 1.83"}, "bader_charges_e": {"Al154": 2.52, "O157": -1.22, "O161": -1.34}, "hirshfeld_charges_e": {"Al154": 0.45, "O157": -0.24, "O161": -0.21}, "gap_eV": {"r²SCAN+rVV10": 2.99, "HSE06-D3(BJ)": 4.01}, "band_edges_from_the_vacuum_eV": {"r²SCAN+rVV10": {"highest_filled": -5.2, "lowest_empty": -2.21}, "HSE06-D3(BJ)": {"highest_filled": -5.81, "lowest_empty": -1.8}}, "dipole_e_Å": 0.54}, {"state": "the arriving gas", "is": "a molecule of H₂O", "lengths_Å": {"O183–H184": 0.96}, "stiff_vibrations_per_cm": [1629, 3778, 3882], "bonded_neighbours_Å": {"O183": "H184 0.96, H185 0.96", "H184": "O183 0.96"}, "bader_charges_e": {"O183": -1.25, "H184": 0.62}, "hirshfeld_charges_e": {"O183": -0.31, "H184": 0.15}, "homo_lumo_gap_eV": {"r²SCAN+rVV10": 7.19, "HSE06-D3(BJ)": 7.95}}, {"state": "the adsorbed complex", "is": "a minimum off the path, the lowest that was found with the gas whole, which may lie at another site", "energy_eV": -0.9, "lengths_Å": {"O183–H184": 0.97, "O183–H142": 1.77, "H185–O157": 1.78}, "stiff_vibrations_per_cm": [1457, 1608, 1669, 3398, 3467, 3536, 3662], "bonded_neighbours_Å": {"H142": "O123 0.98", "O157": "C156 1.25", "O183": "H184 0.97, H185 0.98", "H184": "O183 0.97", "H185": "O183 0.98"}, "bader_charges_e": {"H142": 0.69, "O157": -1.23, "O183": -1.34, "H184": 0.66, "H185": 0.68, "sum over the atoms from the gas": -0.01}, "hirshfeld_charges_e": {"H142": 0.11, "O157": -0.21, "O183": -0.28, "H184": 0.11, "H185": 0.11}, "gap_eV": {"r²SCAN+rVV10": 3.19, "HSE06-D3(BJ)": 4.04}, "dipole_e_Å": 0.55}, {"state": "the path's start", "is": "a minimum", "energy_eV": -0.2, "lengths_Å": {"H184–O157": 1.73, "Al154–O183": 3.8, "O183–H184": 0.99, "Al154–O157": 4.44, "Al154–O161": 1.81}, "other_bonds_since_the_reactants": "O128–Al154 parted"}, {"state": "saddle 1", "is": "a saddle", "lengths_Å": {"H184–O157": 1.6, "Al154–O183": 2.0, "O183–H184": 1.01, "Al154–O157": 3.75, "Al154–O161": 1.84}, "angles_deg": {"O183–H184–O157": 170, "Al154–O157–H184": 29, "H184–O183–Al154": 106, "O157–Al154–O183": 41, "O161–Al154–O183": 79}, "stiff_vibrations_per_cm": [1476, 1596, 1605, 2851, 3468, 3586, 3785], "bonded_neighbours_Å": {"Al154": "O114 1.81, O161 1.84, O171 1.90, O121 1.95, O183 2.00, O175 2.36", "O157": "C156 1.26", "O161": "C159 1.27, Al154 1.84", "O183": "H185 0.96, H184 1.01, Al154 2.00", "H184": "O183 1.01"}, "bader_charges_e": {"Al154": 2.54, "O157": -1.22, "O161": -1.35, "O183": -1.37, "H184": 0.7}, "hirshfeld_charges_e": {"Al154": 0.52, "O157": -0.21, "O161": -0.2, "O183": -0.2, "H184": 0.11}, "gap_eV": {"r²SCAN+rVV10": 3.6, "HSE06-D3(BJ)": 4.48}, "dipole_e_Å": 0.82, "other_bonds_since_the_reactants": "O128–Al154 and Al154–O175 parted"}, {"state": "intermediate 1", "is": "a minimum", "energy_eV": -0.29, "lengths_Å": {"H184–O157": 1.63, "Al154–O183": 1.92, "O183–H184": 1.0, "Al154–O157": 3.53, "Al154–O161": 1.82}, "other_bonds_since_the_reactants": "Al154–O175 parted"}, {"state": "intermediate 2", "is": "a minimum", "energy_eV": -0.32, "lengths_Å": {"H184–O157": 1.56, "Al154–O183": 1.98, "O183–H184": 1.02, "Al154–O157": 3.5, "Al154–O161": 1.84}, "stiff_vibrations_per_cm": [1463, 1591, 1621, 2773, 3412, 3459, 3773], "bonded_neighbours_Å": {"Al154": "O114 1.81, O161 1.84, O171 1.87, O121 1.92, O183 1.98, O128 2.01", "O157": "C156 1.26", "O161": "C159 1.28, Al154 1.84", "O183": "H185 0.97, H184 1.02, Al154 1.98", "H184": "O183 1.02"}, "bader_charges_e": {"Al154": 2.53, "O157": -1.23, "O161": -1.36, "O183": -1.37, "H184": 0.7}, "hirshfeld_charges_e": {"Al154": 0.48, "O157": -0.2, "O161": -0.21, "O183": -0.19, "H184": 0.11}, "gap_eV": {"r²SCAN+rVV10": 3.46, "HSE06-D3(BJ)": 4.31}, "other_bonds_since_the_reactants": "Al154–O175 parted"}, {"state": "saddle 2", "is": "a saddle", "energy_eV": 0.21, "lengths_Å": {"H184–O157": 1.0, "Al154–O183": 1.82, "O183–H184": 2.37, "Al154–O157": 3.72, "Al154–O161": 1.93}, "angles_deg": {"O183–H184–O157": 143, "Al154–O157–H184": 17, "H184–O183–Al154": 82, "O157–Al154–O183": 60, "O161–Al154–O183": 87}, "stiff_vibrations_per_cm": [1360, 1442, 1554, 3126, 3417, 3482, 3815], "bonded_neighbours_Å": {"Al154": "O183 1.82, O114 1.86, O171 1.86, O121 1.91, O161 1.93, O128 2.03", "O157": "H184 1.00, C156 1.31", "O161": "C159 1.27, Al154 1.93", "O183": "H185 0.96, Al154 1.82", "H184": "O157 1.00"}, "bader_charges_e": {"Al154": 2.53, "O157": -1.23, "O161": -1.31, "O183": -1.41, "H184": 0.71}, "hirshfeld_charges_e": {"Al154": 0.45, "O157": -0.11, "O161": -0.15, "O183": -0.36, "H184": 0.14}, "gap_eV": {"r²SCAN+rVV10": 2.53, "HSE06-D3(BJ)": 3.34}, "dipole_e_Å": 0.84, "other_bonds_since_the_reactants": "Al154–O175 parted"}, {"state": "the path's end", "is": "a minimum", "energy_eV": 0.19, "lengths_Å": {"H184–O157": 1.01, "Al154–O183": 1.81, "O183–H184": 2.88, "Al154–O157": 3.97, "Al154–O161": 1.95}, "stiff_vibrations_per_cm": [1351, 1512, 1551, 2937, 3431, 3478, 3779], "bonded_neighbours_Å": {"Al154": "O183 1.81, O171 1.86, O114 1.87, O121 1.92, O161 1.95, O128 2.02", "O157": "H184 1.01, C156 1.31", "O161": "C159 1.27, Al154 1.95", "O183": "H185 0.96, Al154 1.81", "H184": "O157 1.01"}, "bader_charges_e": {"Al154": 2.53, "O157": -1.23, "O161": -1.29, "O183": -1.44, "H184": 0.7}, "hirshfeld_charges_e": {"Al154": 0.45, "O157": -0.11, "O161": -0.13, "O183": -0.38, "H184": 0.14}, "gap_eV": {"r²SCAN+rVV10": 2.52, "HSE06-D3(BJ)": 3.35}, "dipole_e_Å": 0.82, "other_bonds_since_the_reactants": "Al154–O175 parted"}, {"state": "the surface after the step", "is": "a minimum", "lengths_Å": {"Al154–O183": 1.75}, "stiff_vibrations_per_cm": [3440, 3465, 3878], "bonded_neighbours_Å": {"Al154": "O183 1.75, O114 1.76, O171 1.84, O121 1.96, O128 1.96", "O183": "H185 0.96, Al154 1.75"}, "bader_charges_e": {"Al154": 2.5, "O183": -1.46}, "hirshfeld_charges_e": {"Al154": 0.52, "O183": -0.4}, "gap_eV": {"r²SCAN+rVV10": 3.73, "HSE06-D3(BJ)": 4.59}, "band_edges_from_the_vacuum_eV": {"r²SCAN+rVV10": {"highest_filled": -5.53, "lowest_empty": -1.8}, "HSE06-D3(BJ)": {"highest_filled": -6.0, "lowest_empty": -1.41}}, "dipole_e_Å": 0.51, "other_bonds_since_the_reactants": "Al154–O175 parted"}, {"state": "the leaving gas", "is": "a molecule of C₅H₈O₂", "lengths_Å": {"H184–O157": 1.03}, "stiff_vibrations_per_cm": [1333, 1549, 1634, 2540], "bonded_neighbours_Å": {"O157": "H184 1.03, C156 1.31", "O161": "C159 1.25", "H184": "O157 1.03"}, "hirshfeld_charges_e": {"O157": -0.17, "O161": -0.23, "H184": 0.11}, "homo_lumo_gap_eV": {"r²SCAN+rVV10": 4.02, "HSE06-D3(BJ)": 4.89}}]}, "structures": {"about": "Positions in Å of the reacting groups and the atoms that hold them, with the vacuum along +z. The slab is periodic in its plane, so two bonded atoms may be printed a cell apart. The minima and saddles are r²SCAN+rVV10's.", "the path's start": "O114 1.53 6.61 12.61; O121 0.65 4.32 12.68; O128 3.18 4.64 12.55; Al154 0.82 5.75 13.98; C155 6.49 4.30 15.80; C156 4.99 4.43 15.58; O157 4.38 3.40 15.24; C158 4.44 5.73 15.78; C159 3.15 6.18 15.54; C160 2.87 7.64 15.75; O161 2.18 5.43 15.14; H162 6.65 3.92 16.81; H163 6.90 3.56 15.10; H164 7.02 5.25 15.70; H165 5.14 6.49 16.12; H166 3.75 8.17 16.12; H167 2.54 8.11 14.81; H168 2.05 7.76 16.46; O171 0.10 7.30 14.79; O175 -0.40 4.70 14.98; O183 1.91 2.33 15.22; H184 2.73 2.86 15.32; H185 1.20 2.98 15.27", "saddle 1": "O114 1.52 6.58 12.60; O121 0.64 4.31 12.66; O128 3.15 4.66 12.59; Al154 1.31 5.51 14.05; C155 6.75 4.85 15.84; C156 5.28 5.14 15.61; O157 4.56 4.15 15.31; C158 4.86 6.48 15.77; C159 3.56 6.94 15.55; C160 3.20 8.38 15.78; O161 2.65 6.17 15.12; H162 6.90 4.56 16.88; H163 7.07 4.00 15.22; H164 7.39 5.72 15.64; H165 5.61 7.20 16.09; H166 4.04 8.97 16.13; H167 2.80 8.80 14.85; H168 2.39 8.42 16.52; O171 0.22 6.85 14.84; O175 -0.42 4.27 15.08; O183 2.02 3.83 14.86; H184 2.98 4.02 15.11; H185 1.51 3.60 15.65", "saddle 2": "O114 1.56 6.46 12.67; O121 0.67 4.19 12.55; O128 3.18 4.64 12.64; Al154 1.67 5.08 13.91; C155 7.00 6.19 15.75; C156 5.52 6.08 15.66; O157 5.07 4.88 15.39; C158 4.70 7.19 15.81; C159 3.31 7.14 15.54; C160 2.46 8.35 15.68; O161 2.81 6.05 15.14; H162 7.30 6.76 16.63; H163 7.45 5.20 15.77; H164 7.34 6.73 14.86; H165 5.16 8.13 16.10; H166 2.99 9.17 16.15; H167 2.14 8.65 14.67; H168 1.57 8.09 16.26; O171 0.14 5.21 14.98; O175 -1.46 2.71 15.06; O183 2.19 3.56 14.76; H184 4.08 4.91 15.27; H185 1.55 3.31 15.44", "the path's end": "O114 1.58 6.46 12.67; O121 0.65 4.21 12.56; O128 3.18 4.62 12.65; Al154 1.68 5.08 13.92; C155 7.06 6.74 15.92; C156 5.62 6.45 15.74; O157 5.36 5.21 15.39; C158 4.62 7.40 15.86; C159 3.28 7.12 15.52; C160 2.23 8.15 15.63; O161 2.99 5.97 15.07; H162 7.21 7.63 16.54; H163 7.57 5.88 16.35; H164 7.47 6.94 14.93; H165 4.89 8.39 16.21; H166 2.56 9.02 16.20; H167 1.95 8.47 14.61; H168 1.34 7.71 16.09; O171 0.24 5.52 15.02; O175 -1.02 2.79 15.08; O183 2.04 3.52 14.75; H184 4.36 5.16 15.21; H185 1.27 3.24 15.27"}, "notes_on_the_results": {"doubts": ["The path's start lies 0.71 eV above the adsorbed complex. No path up to it was converged, so a higher saddle may lie there. Or a much easier way may start from that complex.", "At saddle 1 none of the step's own bonds is clearly forming or breaking: each is either well beyond a bond's length or little changed by the unstable mode, in which O175 moves most. So it's either a very loose saddle or that of another motion on the way, such as a group's turning. Values that rest on it are this path's, and a better path may lie lower.", "This path's product lies 0.8 eV above the lowest that was found in r²SCAN+rVV10, so the rise to it is this path's alone, and the step's may be far lower."]}, "run_times": ["search for the lowest product with the learned potential PET-MAD and D3(BJ), 2 runs (185 to 197 atoms): 1,050 to 1,218 s each on 16 vCPUs (AMD EPYC, Intel Xeon).", "first guesses at the step's saddles with the learned potential PET-MAD and D3(BJ), 3 runs (185 to 197 atoms): 869 to 1,539 s each on 16 vCPUs (AMD EPYC, Intel Xeon).", "relaxations with a learned potential, and not DFT, 4 runs (170 to 185 atoms): 42 to 85 s each on one shared H100.", "checks of the proposed structures with the learned potential PET-MAD and D3(BJ), 4 runs (185 to 197 atoms): 133 to 631 s each on 8 vCPUs (AMD EPYC, Intel Xeon).", "r²SCAN+rVV10 relaxation in VASP, with the learned potential PET-MAD choosing the steps, 21 runs (154 to 185 atoms): 515 to 2,038 s each on 32 vCPUs (AMD EPYC, Intel Xeon).", "r²SCAN+rVV10 single point in VASP, after a rough start in RPBE, 35 runs (154 to 185 atoms): 318 to 1,432 s each on 32 vCPUs (AMD EPYC, Intel Xeon).", "r²SCAN+rVV10 relaxation of a molecule in VASP, with the learned potential PET-MAD choosing the steps, 5 runs (3 to 43 atoms): 92 to 5,948 s each on 8 vCPUs (AMD EPYC, Intel Xeon).", "r²SCAN+rVV10 single point of a molecule in VASP, after a rough start in RPBE, 5 runs (3 to 43 atoms): 86 to 3,876 s each on 8 vCPUs (AMD EPYC, Intel Xeon).", "relaxations with the learned potential PET-MAD and D3(BJ), 2 runs (170 to 182 atoms): 164 to 617 s each on 16 vCPUs (AMD EPYC, Intel Xeon).", "search for the step's paths with the learned potential PET-MAD and D3(BJ), 2 runs (185 atoms): 11,686 to 15,228 s each on 16 vCPUs (AMD EPYC).", "searches for saddles and their ends with a learned potential, and not DFT, 6 runs (185 atoms): 26 to 741 s each on one shared H100.", "turning groups about their bonds, with no energies, 2 runs: 4 to 5 s each on 4 vCPUs (AMD EPYC, Intel Xeon).", "r²SCAN+rVV10 search for saddles and their ends in VASP, with the learned potential PET-MAD choosing the steps, 6 runs (185 atoms): 8,393 to 19,144 s each on 32 vCPUs (AMD EPYC, Intel Xeon).", "rev-vdW-DF2 single point in VASP, after a rough start in RPBE, 13 runs (170 to 185 atoms): 765 to 1,409 s each on 16 vCPUs (AMD EPYC, Intel Xeon).", "RPBE single point in VASP, after a rough start in RPBE, 13 runs (170 to 185 atoms): 507 to 1,111 s each on 16 vCPUs (AMD EPYC, Intel Xeon).", "HSE06-D3(BJ) single point in VASP, after a rough start in RPBE, 13 runs (170 to 185 atoms): 664 to 1,808 s each on 32 vCPUs (AMD EPYC, Intel Xeon).", "rev-vdW-DF2 single point of a molecule in VASP, after a rough start in RPBE, 3 runs (3 to 15 atoms): 31 to 640 s each on 8 vCPUs (AMD EPYC, Intel Xeon).", "RPBE single point of a molecule in VASP, after a rough start in RPBE, 3 runs (3 to 15 atoms): 17 to 138 s each on 8 vCPUs (AMD EPYC, Intel Xeon).", "HSE06-D3(BJ) single point of a molecule in VASP, after a rough start in RPBE, 3 runs (3 to 15 atoms): 25 to 66 s each on 8 vCPUs (AMD EPYC, Intel Xeon).", "r²SCAN+rVV10 force constants by finite differences in VASP, 12 runs (170 to 185 atoms): 9,322 to 32,122 s each on 32 vCPUs (AMD EPYC, Intel Xeon).", "r²SCAN+rVV10 force constants by finite differences in VASP, 3 runs (3 to 15 atoms): 363 to 2,601 s each on 8 vCPUs (AMD EPYC, Intel Xeon).", "r²SCAN+rVV10 relaxation in VASP, by a preconditioned L-BFGS, 2 runs (170 to 182 atoms): 3,689 to 6,060 s each on 32 vCPUs (AMD EPYC).", "r²SCAN+rVV10 relaxation of a molecule in VASP, by a preconditioned L-BFGS (15 atoms): 582 s on 8 vCPUs (AMD EPYC)."]}